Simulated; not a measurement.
{"formula": "BAs", "crystal": "BAs", "space_group": "F-43m", "property": "how much a point defect lowers the lattice thermal conductivity", "of": {"defect": "F on As's site", "site": "4c (0.25, 0.25, 0.25)", "charge": -1, "unpaired_electrons": 1, "guest's_distance_from_that_site_in_r²SCAN_Å": 0.75, "masses_amu": {"F": 19.0, "As": 74.9}, "1e20_per_cm3_as_percent_of_the_atoms": 0.14}, "series": ["Defects on As's site in BAs, at a charge of −1, as scatterers of heat", "F on As's site in BAs, at each charge, as a scatterer of heat", "F on As's site in different crystals, at a charge of −1, as a scatterer of heat"], "method": {"programs": "VASP 6.6.1 for the forces, phono3py 4.13 for three-phonon scattering and the Boltzmann equation, FourPhonon 1.3 for four-phonon scattering, and our own scripts for the sum over the three lowest branches, isotope scattering (by Tamura's formula), relaxations, force constants and T-matrix", "steps": ["The defect's spin and starting structure were taken from a separate search of ours in VASP, among several structures. By that search's energies in r²SCAN, set against HSE06's band edges, this is its stable charge for Fermi levels from 1.13 to 1.83 eV above the valence-band top, in a gap of 1.83 eV.", "It was relaxed in r²SCAN in supercells of 64 and 216 sites, and from r²SCAN's structure in HSE06 and in PBEsol in 64, each at that method's own lattice constants, in a uniform background charge, with its spin held. Since one k-point can distort a defect in the small supercell, r²SCAN relaxed it there with 4 symmetric ones, and the force that one alone then leaves was taken out of the other two methods' relaxations. Its distances and stretching constants are given for the large supercell in r²SCAN, and for the small one in the other two. ", "In each of those, force constants were calculated for the guest and its first neighbours, and for any far-moved or spin-bearing atoms and their neighbours, by moves of ±0.02 Å, with symmetry used for equivalent atoms. In r²SCAN's small supercell that was done for the nearest 17 atoms, out to about the second neighbours, and every method takes the outer ones' part from there. HSE06 and PBEsol take the change from the small supercell to the large one from r²SCAN. Further out, to about 9 Å, the change in the force constants comes from the defect's strain and the pure crystal's third-order constants.", "Each phonon's rate of scattering is the T-matrix's, which holds to all orders for one defect in an endless crystal (after Mingo and others, 2010). It's averaged over the defect's orientations, multiplied by the concentration, and added to the phonon's other rates. A rate that is given for a frequency is a weighted mean over the phonons within about 12% of it, each scaled to it as the fourth power (or within about 20% and as the square, for the pure crystal's). So near a sharp resonance it can be far from the rate at that very frequency. Mass and bonds interfere, so their separate parts don't add up to the whole. A resonance here is a frequency at which one scattering channel's phase shift rises through an odd multiple of π/2, where that channel scatters as strongly as it can. It may be sharp or very broad, and is counted only if the shift goes on by at least 0.1π before it falls back. The shifts are found with the crystal's spectrum smoothed over about 0.2% of its highest frequency, so a resonance that needs a sharper feature of that spectrum, such as a flat band's edge, isn't counted. In 200 tests on coarser grids of frequencies and wavevectors, 96% gave the same result within 3%. In the others the lowest resonance moved by up to 60%, or was found on only one grid.", "The pure crystal was relaxed in each method, at 0 K and with no thermal expansion. HSE06's was relaxed in r²SCAN with the hybrid's change in the forces and stress added, as found in a supercell of 64 atoms.", "Its harmonic force constants come from moving each atom by ±0.02 Å, in r²SCAN in a supercell of 216 atoms. HSE06's and PBEsol's are those, plus the method's own difference from r²SCAN in 64 atoms. Each supercell has one k-point, away from Γ, and a cutoff of 420 eV. The dipoles' long-range part has VASP's Born charges in PBEsol, and the electronic permittivity in r²SCAN from our DFT code.", "Its third- and fourth-order constants were fitted to the forces in small, randomly shaken supercells, in r²SCAN and in PBEsol. HSE06 has no fit of its own. It takes r²SCAN's, with the third order multiplied by 1.04, the ratio of the two methods' cubic forces in one shaken supercell.", "The conductivity is the lattice's alone, with three-phonon, four-phonon and natural isotope scattering, and is a mean over directions unless one is named. Relaxation times were summed over a mesh of 29,791 wavevectors, except in the three lowest branches, which our own script summed over 6,000 distinct ones that crowd towards Γ. There the three- and four-phonon rates are interpolated, with the three-phonon ones near Γ calculated on meshes two and four times as fine. For longer waves than were calculated, both are taken to fall as the square of the frequency. What the full solution of the Boltzmann equation adds to the relaxation times' result was taken from a mesh of 9,261 wavevectors, and the tunnelling between branches was added."], "known_error": "This method missed our pass mark against measurements at 300 K. For 11 impurities that give few free carriers, r²SCAN's added thermal resistivity is typically off by a factor of 1.6, either way, where the mark was 1.5. The worst three are off by 2.5 to 3, and the conductivity itself typically by 22%. Of 21 pairs of their samples that differ clearly, 15 are in the right order. A twelfth impurity gave no result. It's much worse for dopants that give free carriers. For five in Si, 3C-SiC and GaN, the measured added resistivity is typically four times r²SCAN's, and can be far more, probably because the carriers' own scattering is left out. So these values aren't those of a crystal with that many free carriers. The change in the force constants is cut off beyond the nearest atoms, in every method alike. Against r²SCAN's own forces for a frozen sound wave, on ten dopants, that put the bonds' part of the scattering off by about 10% in the middle of the acoustic band, and by a typical factor of 1.5 (2.7 at worst) at the lowest frequencies tested, either way. Against published calculations of 12 defects, r²SCAN's added resistivity is within 40% for nine. For three shallow dopants it's about two to four times smaller than theirs, which we haven't explained."}, "results": {"r²SCAN": {"mean_conductivity_at_300_K_without_free_carriers_W_per_m_K": {"pure": 1450, "1e17 per cm³": 1390, "1e18 per cm³": 1070, "1e19 per cm³": 388, "1e20 per cm³": 99.0, "1e21 per cm³": 30.4}, "defects_per_cm3_that_lower_it_by": {"a tenth": 3.1e+17, "half": 3.1e+18}, "with_1e20_defects_per_cm3": {"fall_at_300_K_percent": 93, "added_thermal_resistivity_at_300_K_m_K_per_kW": 9.4, "conductivity_at_300_K_with_part_of_the_scattering_W_per_m_K": {"the change of mass alone": 230, "the change of the bonds alone": 93.1}, "other_conductivities_W_per_m_K": {"at 200 K": {"pure": 2620, "with_defects": 134}, "at 400 K": {"pure": 882, "with_defects": 82.9}, "at 600 K": {"pure": 435, "with_defects": 66.7}, "with boundaries that limit free paths to 20 nm, at 300 K": {"pure": 24.7, "with_defects": 15.9}, "with boundaries that limit free paths to 100 nm, at 300 K": {"pure": 111, "with_defects": 34.4}, "with boundaries that limit free paths to 1000 nm, at 300 K": {"pure": 617, "with_defects": 57.1}}, "below_which_half_of_the_heat_is_carried_by_relaxation_times_at_300_K": {"frequency_THz": {"pure": 5.7}, "free_path_nm": {"pure": 870}}, "mean_scattering_rates_of_phonons_at_300_K_per_ns": {"1.5 THz": {"by_the_defects": 1.1, "by_their_mass_alone": 0.12, "by_their_bonds_alone": 1.3, "in_the_pure_crystal": 3.8}, "2 THz": {"by_the_defects": 3.7, "by_their_mass_alone": 0.36, "by_their_bonds_alone": 22, "in_the_pure_crystal": 7.9}, "3 THz": {"by_the_defects": 29, "by_their_mass_alone": 1.8, "by_their_bonds_alone": 36, "in_the_pure_crystal": 8.1}, "4 THz": {"by_the_defects": 140, "by_their_mass_alone": 6.1, "by_their_bonds_alone": 110, "in_the_pure_crystal": 4.7}, "6 THz": {"by_the_defects": 93, "by_their_mass_alone": 36, "by_their_bonds_alone": 80, "in_the_pure_crystal": 3.8}, "8 THz": {"by_the_defects": 84, "by_their_mass_alone": 58, "by_their_bonds_alone": 78, "in_the_pure_crystal": 9.2}}}, "lowest_resonance": {"frequency_THz": 3.6}, "the_guest's_neighbours": [{"to": "1 B", "distance_Å": 1.39, "stretching_constant_eV_per_Å2": 23.6}, {"to": "3 B", "distance_Å": 2.65, "stretching_constant_eV_per_Å2": 1.0}], "As's_neighbours_in_the_pure_crystal": [{"to": "4 B", "distance_Å": 2.07, "stretching_constant_eV_per_Å2": 8.2}], "principal_stiffnesses_against_moving_that_atom_alone_eV_per_Å2": {"F": [3.2, 3.3, 30.1], "As in the pure crystal": [20.2, 20.2, 20.2]}}, "HSE06": {"mean_conductivity_at_300_K_without_free_carriers_W_per_m_K": {"pure": 1620, "1e17 per cm³": 1560, "1e18 per cm³": 1170, "1e19 per cm³": 407, "1e20 per cm³": 103, "1e21 per cm³": 31.3}, "defects_per_cm3_that_lower_it_by": {"a tenth": 2.8e+17, "half": 2.8e+18}, "with_1e20_defects_per_cm3": {"fall_at_300_K_percent": 94, "added_thermal_resistivity_at_300_K_m_K_per_kW": 9.1, "conductivity_at_300_K_with_part_of_the_scattering_W_per_m_K": {"the change of mass alone": 244, "the change of the bonds alone": 96.8}, "other_conductivities_W_per_m_K": {"at 200 K": {"pure": 2810, "with_defects": 141}, "at 400 K": {"pure": 1010, "with_defects": 86.1}, "at 600 K": {"pure": 505, "with_defects": 69.5}, "with boundaries that limit free paths to 20 nm, at 300 K": {"pure": 25.3, "with_defects": 16.3}, "with boundaries that limit free paths to 100 nm, at 300 K": {"pure": 114, "with_defects": 35.2}, "with boundaries that limit free paths to 1000 nm, at 300 K": {"pure": 657, "with_defects": 58.7}}, "below_which_half_of_the_heat_is_carried_by_relaxation_times_at_300_K": {"frequency_THz": {"pure": 5.8}, "free_path_nm": {"pure": 960}}, "mean_scattering_rates_of_phonons_at_300_K_per_ns": {"1.5 THz": {"by_the_defects": 1.1, "by_their_mass_alone": 0.11, "by_their_bonds_alone": 1.2, "in_the_pure_crystal": 3.2}, "2 THz": {"by_the_defects": 3.6, "by_their_mass_alone": 0.35, "by_their_bonds_alone": 16, "in_the_pure_crystal": 6.8}, "3 THz": {"by_the_defects": 28, "by_their_mass_alone": 1.7, "by_their_bonds_alone": 35, "in_the_pure_crystal": 7.6}, "4 THz": {"by_the_defects": 140, "by_their_mass_alone": 5.8, "by_their_bonds_alone": 110, "in_the_pure_crystal": 4.7}, "6 THz": {"by_the_defects": 93, "by_their_mass_alone": 35, "by_their_bonds_alone": 82}, "8 THz": {"by_the_defects": 90, "by_their_mass_alone": 62, "by_their_bonds_alone": 83, "in_the_pure_crystal": 8.4}}}, "lowest_resonance": {"frequency_THz": 3.7}, "the_guest's_neighbours": [{"to": "1 B", "distance_Å": 1.38}, {"to": "1 B", "distance_Å": 2.63}, {"to": "2 B", "distance_Å": 2.64}], "As's_neighbours_in_the_pure_crystal": [{"to": "4 B", "distance_Å": 2.06, "stretching_constant_eV_per_Å2": 8.9}], "principal_stiffnesses_against_moving_that_atom_alone_eV_per_Å2": {"F": [3.3, 3.4, 31.7], "As in the pure crystal": [21.1, 21.1, 21.1]}}, "PBEsol": {"mean_conductivity_at_300_K_without_free_carriers_W_per_m_K": {"pure": 1250, "1e17 per cm³": 1210, "1e18 per cm³": 955, "1e19 per cm³": 356, "1e20 per cm³": 88.6, "1e21 per cm³": 25.2}, "defects_per_cm3_that_lower_it_by": {"a tenth": 3.5e+17, "half": 3.5e+18}, "with_1e20_defects_per_cm3": {"fall_at_300_K_percent": 93, "added_thermal_resistivity_at_300_K_m_K_per_kW": 10, "conductivity_at_300_K_with_part_of_the_scattering_W_per_m_K": {"the change of mass alone": 225, "the change of the bonds alone": 85.2}, "other_conductivities_W_per_m_K": {"at 200 K": {"pure": 2250, "with_defects": 118}, "at 400 K": {"pure": 770, "with_defects": 74.8}, "at 600 K": {"pure": 382, "with_defects": 60.6}, "with boundaries that limit free paths to 20 nm, at 300 K": {"pure": 24.3, "with_defects": 15.4}, "with boundaries that limit free paths to 100 nm, at 300 K": {"pure": 108, "with_defects": 32.1}, "with boundaries that limit free paths to 1000 nm, at 300 K": {"pure": 569, "with_defects": 50.2}}, "below_which_half_of_the_heat_is_carried_by_relaxation_times_at_300_K": {"frequency_THz": {"pure": 5.4}, "free_path_nm": {"pure": 840}}, "mean_scattering_rates_of_phonons_at_300_K_per_ns": {"1.5 THz": {"by_their_mass_alone": 0.13}, "2 THz": {"by_their_mass_alone": 0.4, "by_their_bonds_alone": 260, "in_the_pure_crystal": 7.3}, "3 THz": {"by_their_mass_alone": 2.0, "in_the_pure_crystal": 6.9}, "4 THz": {"by_the_defects": 110, "by_their_bonds_alone": 100, "in_the_pure_crystal": 4.9}, "6 THz": {"by_the_defects": 92, "by_their_mass_alone": 46, "by_their_bonds_alone": 84, "in_the_pure_crystal": 4.0}, "8 THz": {"by_the_defects": 76, "by_their_mass_alone": 51, "by_their_bonds_alone": 70, "in_the_pure_crystal": 11}}}, "the_guest's_neighbours": [{"to": "1 B", "distance_Å": 1.4}, {"to": "2 B", "distance_Å": 2.58}, {"to": "1 B", "distance_Å": 2.62}], "As's_neighbours_in_the_pure_crystal": [{"to": "4 B", "distance_Å": 2.07, "stretching_constant_eV_per_Å2": 8.4}], "principal_stiffnesses_against_moving_that_atom_alone_eV_per_Å2": {"F": [2.6, 2.9, 26.0], "As in the pure crystal": [19.5, 19.5, 19.5]}}}, "structure": {"host": {"cell_in_Å": {"r²SCAN": {"a": 4.787}, "HSE06": {"a": 4.768}, "PBEsol": {"a": 4.778}}, "sites_in_r²SCAN": [["B", "4a", 0.0, 0.0, 0.0], ["As", "4c", 0.25, 0.25, 0.25]], "starting_structure": "a measured one from the Crystallography Open Database"}, "the_guest's_place_in_r²SCAN_as_fractions_of_the_cell": [0.158, 0.158, 0.162], "nearby_atoms_in_r²SCAN_in_Å_from_the_guest_with_x_along_a_and_y_in_the_plane_of_a_and_b": [["F", 0.0, 0.0, 0.0], ["B", -0.8, -0.8, -0.81], ["B", 1.77, 1.77, -0.88], ["B", 1.79, -0.88, 1.75], ["B", -0.88, 1.79, 1.75], ["As", -1.98, -1.98, 0.41], ["As", -1.97, 0.44, -1.99], ["As", 0.44, -1.97, -1.99], ["As", 0.45, -1.94, 2.8], ["As", -1.94, 0.45, 2.8], ["As", 0.44, 2.83, -1.96], ["As", 2.84, -1.95, 0.42], ["As", 2.83, 0.44, -1.96], ["As", -1.95, 2.84, 0.42], ["B", -0.76, -3.14, 1.61], ["B", -3.14, -0.76, 1.61], ["B", 1.64, -3.15, -0.78], ["B", -3.15, 1.64, -0.78], ["B", -0.76, 1.64, -3.17], ["B", 1.64, -0.76, -3.17]]}, "notes": {"on all the methods": ["These values are for this defect alone, spread at random, with no clusters or precipitates. The higher concentrations may be far more than the crystal can dissolve.", "A charged defect comes with free carriers or with other defects that balance its charge, and their own scattering is left out, as is any heat that carriers conduct. For a shallow dopant, the free carriers can scatter more than the dopant does.", "Scattering by the defect's spin, or by its hopping between equivalent distortions, is left out.", "In r²SCAN the guest has moved 0.8 Å off the site of the As that it replaces, so it isn't a plain substitution.", "Spin–orbit coupling is left out.", "In r²SCAN, the added resistivity at 1e20 per cm³ changes by 5.6% without the finest mesh of wavevectors, by relaxation times, and by 0.96% if the second neighbours' own force constants come from the strain alone.", "The pure crystal's own force constants and scattering rates were calculated once beforehand, in 80 core-hours, which the runs below leave out.", "VASP prints its BRMIX warning once in a charged cell's first, rough run, since that starts from neutral atoms' density. That one is harmless."]}, "run_times": ["r²SCAN relaxation in VASP, 2 runs (64 to 216 atoms): 568 to 803 s each on 32 vCPUs (AMD EPYC, Intel Xeon).", "r²SCAN relaxation in VASP (64 atoms): 111 s on 16 vCPUs (AMD EPYC).", "r²SCAN force constants in VASP, 2 runs (64 atoms): 474 to 1,308 s each on 16 vCPUs (Intel Xeon).", "the change in the force constants, and the supercell's stability, 4 runs: 2 s each on 4 vCPUs (AMD EPYC).", "r²SCAN force constants in VASP, 9 runs (216 atoms): 1,286 to 2,041 s each on 32 vCPUs (AMD EPYC, Intel Xeon).", "the T-matrix, and the Boltzmann equation in phono3py, 3 runs: 288 to 368 s each on 16 vCPUs (AMD EPYC, Intel Xeon).", "the scattering's phase shifts, for any resonances, 3 runs: 86 to 103 s each on 16 vCPUs (AMD EPYC, Intel Xeon).", "HSE06 relaxation in VASP (64 atoms): 468 s on 16 vCPUs (AMD EPYC).", "HSE06 single point, with the orbitals' phases, in VASP (64 atoms): 279 s on 16 vCPUs (AMD EPYC).", "HSE06 force constants in VASP, 5 runs (64 atoms): 1,139 to 1,907 s each on 16 vCPUs (AMD EPYC).", "PBEsol relaxation in VASP (64 atoms): 156 s on 16 vCPUs (Intel Xeon).", "PBEsol force constants in VASP (64 atoms): 893 s on 16 vCPUs (AMD EPYC)."]}